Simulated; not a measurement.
{"formula": "Na2AlRh2O6", "space_group": "C2/m", "property": "magnetic ground state among collinear orders", "method": {"name": "r²SCAN", "program": "dft", "known_error": "On insulators without a U in our tests, it told rightly whether a magnet has a net moment or is an antiferromagnet in 124 of 135, missed measured ordered moments by 0.4 μB on average, and gave an order to 9 of 22 that really have none. Its competing phases and elements may have used any of our builds. Put on one zero, their energies agreed within 0.13 meV per atom in nine of ten, but about one magnetic run in fifty ended in another state."}, "notes": ["The moments are spins alone, and a site's is that within a sphere whose radius is about 0.4 of its atom's shortest bond. That holds only a third to three quarters of a 4d or 5d ion's spin.", "A label such as O1 counts that element's sites, in the structure's order."], "caution": "Some of these results are doubtful; see the notes after them.", "values": {"magnetic_order": "antiferromagnetic", "kind_of_order_is_decided_in_this_method": false, "net_moment_μB_per_formula_unit": 0.0, "site_moments_μB": {"Rh": [0.32, -0.32], "O1": [0.08, -0.08]}, "list_of_orders": [{"order": "the ground state's order (spins opposed in half of the Rh–Rh pairs at 3.06 Å, none at 5.66 Å and half at 5.71 Å)", "energy_meV_per_magnetic_atom": -0.5}, {"order": "spins opposed in none of the Rh–Rh pairs at 3.06 Å, all at 5.66 Å and all at 5.71 Å", "energy_meV_per_magnetic_atom": -0.3}, {"order": "spins opposed in half of the Rh–Rh pairs at 3.06 Å, all at 5.66 Å and half at 5.71 Å", "energy_meV_per_magnetic_atom": -0.2}, {"order": "parallel spins", "energy_meV_per_magnetic_atom": 0}]}, "structure": {"cell": {"a": 5.252, "b": 8.632, "c": 5.66, "beta": 107.31}, "sites": [["Na", "4g", 0, 0.1774, 0], ["Al", "2c", 0, 0, 0.5], ["Rh", "4h", 0, 0.3413, 0.5], ["O", "4i", 0.2361, 0, 0.2997], ["O", "8j", 0.219, 0.1632, 0.6855]], "relaxed_in": "r²SCAN", "starting_structure": "a calculated one from the Alexandria database"}, "ground_state": {"method": "r²SCAN", "program": "dft", "energy_above_hull_meV_per_atom": 24}, "notes_on_the_results": {"notes": ["By their coarse meshes of k-points, the list's energies can be several meV off.", "The magnetic order is undecided, since the lowest states are too close to rank with confidence. One of them has a net moment of 1.0 μB per formula unit, and the values are for another. Spins are parallel out to 2.74 Å, and opposed in half of the Rh–Rh pairs at 3.06 Å. The spins form (110) layers 1.4 to 3.0 Å apart, two up and two down.", "This is the lowest state found from 13 collinear starts. The list's distances and energies, per Rh, are from rougher runs with fewer k-points, on the structure relaxed from parallel spins. With the full k-points, and relaxed only where that promised a gain, this state lies 0.5 meV per Rh below parallel spins. Relaxing this order promised next to no gain, so its structure is the one to which the parallel start relaxed. The gap depends on the order: in r²SCAN and on the same k-points, another state, with a net moment of 1.0 μB per formula unit, has a gap that is 0.24 eV narrower. The list leaves out further states, from +1.1 up.", "Without a U, the gap in r²SCAN of a compound with moments on an open d shell can be several times too narrow.", "The ground state leaves out spin–orbit coupling, which is strong on Rh, and can change or remove the moments, and with them the order and any gap."]}}